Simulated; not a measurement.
{"formula": "Cs2LiAs", "space_group": "Cmcm", "property": "orbital make-up of the electronic states", "method": {"name": "r²SCAN+rVV10, with Löwdin's projections of the states", "program": "our DFT code", "known_error": "In our tests on 61 crystals, our DFT code and VASP agreed within 0.05 eV on a centre and 1 point on a share nine times in ten, but another choice of orbitals often changes a share by 10 to 60% of itself, and typically moves a centre by 0.1 eV, or by 0.3 for an early metal's d and 0.7 for a metal's p."}, "notes": ["Our DFT code projects the states on free atoms' orbitals, made orthogonal by Löwdin's method, and our own script averages over energy, so counts and shares are approximate.", "A shell's centre is the mean energy of the middle 80% of its filled states, over all its element's atoms, and its marks are the means around their 10% and 90% points. Its count includes its share of the bonds, so a formally empty shell has one too.", "Energies are from the valence-band top, and states are counted down to −17 eV. A shell may have gaps between its marks, so its centre is a mean and needn't be a level. Weight in a distant band can pull a mark far out, and the centre too.", "The shares of the highest filled and the lowest empty state are means over any states that are degenerate with them. Those within 0.3 eV can differ, since a flatter band nearby can outweigh that state.", "The empty d shell of Cs isn't projected on, so the other atoms' shares take in part of that weight.", "These states are calculated without spin–orbit coupling, which would split Cs 5p.", "The remaining notes are on the crystal's structure and ground state.", "The gap in r²SCAN+rVV10 is typically 20 to 30% too narrow, by our tests."], "caution": "Some of these results are doubtful; see the notes after them.", "values": {"filled_shells": {"Cs 5p": {"electrons_per_atom": 5.9, "centre_eV": -9.6, "lower_mark_eV": -10.2, "upper_mark_eV": -9.0}, "As 4s": {"electrons_per_atom": 1.8, "centre_eV": -8.44, "lower_mark_eV": -9.6, "upper_mark_eV": -8.3}, "As 4p": {"electrons_per_atom": 4.8, "centre_eV": -0.43, "lower_mark_eV": -0.9, "upper_mark_eV": -0.1}}, "shares_within_0.3_eV_of_the_valence_band_top_percent": {"As 4p": 87, "the rest": 13}, "shares_within_0.3_eV_of_the_conduction_band_bottom_percent": {"As 4s": 18, "As 4p": 10, "the rest": 73}, "shares_of_the_highest_filled_state_percent": {"As 4p": 87, "the rest": 13}, "shares_of_the_lowest_empty_state_percent": {"As 4s": 20, "As 4p": 4, "the rest": 76}}, "structure": {"cell": {"a": 11.195, "b": 8.088, "c": 6.437}, "sites": [["Cs", "8g", 0.167, 0.3591, 0.25], ["Li", "4a", 0, 0, 0], ["As", "4c", 0, 0.769, 0.25]], "relaxed_in": "r²SCAN+rVV10", "starting_structure": "a calculated one, made by putting other elements into a structure from the Materials Project or the Crystallography Open Database and relaxing it with the learned potential PET-OMat"}, "ground_state": {"method": "r²SCAN+rVV10", "program": "our DFT code", "energy_above_hull_meV_per_atom": 0, "magnetic_order": "none"}, "notes_on_the_results": {"notes": ["The highest energy at which Cs 5p holds most of the states is −8.96 eV, and the next band begins 0.30 eV above that.", "The rest of the states lies in shells that aren't named, such as most elements' outer s, or in no orbital, as between the atoms. At the conduction-band bottom it is so large that the named shells are a poor description. Most metals' empty p shells aren't projected on, so their neighbours' counts and shares take in part of that weight."]}, "run_times": {"this_property": ["Our DFT code, r²SCAN+rVV10 single point with density of states (8 atoms, 4×4×4 k-mesh, 9×9×9 k-mesh for the density of states): 15 s on 16 vCPUs (Intel Xeon)."]}}